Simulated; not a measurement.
{"formula": "Ti5WRh4", "space_group": "P4/mmm", "property": "electric field gradients and quadrupole couplings", "method": {"name": "r²SCAN", "program": "dft", "known_error": "In our tests on 74 crystals, 83 quadrupole couplings of various elements lay typically 10% from the measured ones, and within 25% four times in five, though small ones can be far off."}, "notes": ["The gradients are for atoms at rest. Vzz is the tensor's principal value of largest size. A coupling is the size of eQVzz/h, for the isotope's tabulated quadrupole moment Q (Stone, IAEA, INDC(NDS)-0833, 2021). A site's number counts its element's sites in the structure's order.", "Spin–orbit coupling is left out, which can move the gradients at and beside W. In our tests it moved some heavy elements' by next to nothing, and Bi's in Bi₂Se₃ by over half.", "We haven't compared a gradient at W with measurement, so the known error doesn't cover it."], "caution": "Some of these results are doubtful; see the notes after them.", "structure": {"cell": {"a": 3.131, "c": 15.263}, "sites": [["Ti", "1a", 0, 0, 0], ["Ti", "2g", 0, 0, 0.1978], ["Ti", "2g", 0, 0, 0.4], ["W", "1d", 0.5, 0.5, 0.5], ["Rh", "2h", 0.5, 0.5, 0.0982], ["Rh", "2h", 0.5, 0.5, 0.2925]], "relaxed_in": "r²SCAN", "starting_structure": "a calculated one from the Alexandria database"}, "values": {"sites": {"Ti1": {"Vzz_1e21_V_per_m2": 0.73, "asymmetry": 0.0, "Vzz_axis": "along c", "isotope": "49Ti", "quadrupole_coupling_size_MHz": 4.36, "highest_NQR_line_MHz": 0.935}, "Ti2": {"Vzz_1e21_V_per_m2": 0.75, "asymmetry": 0.0, "Vzz_axis": "along c", "isotope": "49Ti", "quadrupole_coupling_size_MHz": 4.48, "highest_NQR_line_MHz": 0.959}, "Ti3": {"Vzz_1e21_V_per_m2": 0.09, "asymmetry": 0.0, "Vzz_axis": "along c", "isotope": "49Ti", "quadrupole_coupling_size_MHz": 0.516, "highest_NQR_line_MHz": 0.111}, "W": {"Vzz_1e21_V_per_m2": 27.7, "asymmetry": 0.0}, "Rh1": {"Vzz_1e21_V_per_m2": -3.29, "asymmetry": 0.0}, "Rh2": {"Vzz_1e21_V_per_m2": -5.4, "asymmetry": 0.0}}}, "ground_state": {"method": "r²SCAN", "program": "dft", "energy_above_hull_meV_per_atom": 31, "magnetic_order": "none"}, "notes_on_the_results": {"notes": ["At W, Rh1 and Rh2, a coarser mesh of k-points may change the gradient by up to a quarter, or by 0.04 × 10²¹ V/m² where it is small."]}, "run_times": {"this_property": ["r²SCAN single point with electric field gradients (10 atoms, 2,646 k-points): 22 s on 16 vCPUs (AMD EPYC).", "r²SCAN single point with electric field gradients (10 atoms, 1,200 k-points): 34 s on 4 vCPUs (AMD EPYC).", "Together these used 8.1 vCPU-minutes."]}}